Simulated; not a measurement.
{"formula": "LiSbTe3O12", "space_group": "P2", "property": "electric field gradients and quadrupole couplings", "method": {"name": "r²SCAN", "program": "dft", "known_error": "In our tests on 74 crystals, 83 quadrupole couplings of various elements lay typically 10% from the measured ones, and within 25% four times in five, though small ones can be far off."}, "notes": ["The gradients are for atoms at rest. Vzz is the tensor's principal value of largest size. A coupling is the size of eQVzz/h, for the isotope's tabulated quadrupole moment Q (Stone, IAEA, INDC(NDS)-0833, 2021). A site's number counts its element's sites in the structure's order.", "Spin–orbit coupling is left out, which can move the gradients at and beside Sb and Te. In our tests it moved some heavy elements' by next to nothing, and Bi's in Bi₂Se₃ by over half.", "The remaining notes are on the crystal's structure and ground state.", "The gap in r²SCAN is typically 20 to 30% too narrow, by our tests."], "caution": "Some of these results are doubtful; see the notes after them.", "structure": {"cell": {"a": 4.819, "b": 8.416, "c": 5.175, "beta": 90.2}, "sites": [["Li", "1a", 0, -0.0061, 0], ["Sb", "1d", 0.5, 0.1011, 0.5], ["Te", "1a", 0, 0.5968, 0], ["Te", "1b", 0, 0.7824, 0.5], ["Te", "1c", 0.5, 0.2858, 0], ["O", "2e", 0.2068, 0.771, 0.8216], ["O", "2e", 0.2104, 0.6176, 0.3164], ["O", "2e", 0.239, 0.9404, 0.3571], ["O", "2e", 0.2535, 0.4471, 0.8611], ["O", "2e", 0.2815, 0.1213, 0.8232], ["O", "2e", 0.2879, 0.2686, 0.3062]], "relaxed_in": "r²SCAN", "starting_structure": "a calculated one from the Materials Project"}, "values": {"sites": {"Li": {"Vzz_1e21_V_per_m2": -0.128, "asymmetry": 0.25, "isotope": "7Li", "quadrupole_coupling_size_MHz": 0.124, "highest_NQR_line_MHz": 0.062}, "Sb": {"Vzz_1e21_V_per_m2": -5.57, "asymmetry": 0.07, "Vzz_axis": "at 19° to its shortest bond (to O)", "isotope": "121Sb", "quadrupole_coupling_size_MHz": 73.1, "highest_NQR_line_MHz": 21.9}, "Te1": {"Vzz_1e21_V_per_m2": -6.58, "asymmetry": 0.43}, "Te2": {"Vzz_1e21_V_per_m2": -3.56, "asymmetry": 0.89}, "Te3": {"Vzz_1e21_V_per_m2": -15.8, "asymmetry": 0.13}, "O1": {"Vzz_1e21_V_per_m2": 12.2, "asymmetry": 0.87, "isotope": "17O", "quadrupole_coupling_size_MHz": 7.55, "highest_NQR_line_MHz": 2.04}, "O2": {"Vzz_1e21_V_per_m2": 13.4, "asymmetry": 0.91, "isotope": "17O", "quadrupole_coupling_size_MHz": 8.28, "highest_NQR_line_MHz": 2.22}, "O3": {"Vzz_1e21_V_per_m2": 14.2, "asymmetry": 0.63, "isotope": "17O", "quadrupole_coupling_size_MHz": 8.8, "highest_NQR_line_MHz": 2.48}, "O4": {"Vzz_1e21_V_per_m2": 16.1, "asymmetry": 0.52, "isotope": "17O", "quadrupole_coupling_size_MHz": 9.99, "highest_NQR_line_MHz": 2.86}, "O5": {"Vzz_1e21_V_per_m2": -11.0, "asymmetry": 0.97, "isotope": "17O", "quadrupole_coupling_size_MHz": 6.8, "highest_NQR_line_MHz": 1.81}, "O6": {"Vzz_1e21_V_per_m2": 12.7, "asymmetry": 0.79, "isotope": "17O", "quadrupole_coupling_size_MHz": 7.84, "highest_NQR_line_MHz": 2.15}}}, "ground_state": {"method": "r²SCAN", "program": "dft", "energy_above_hull_meV_per_atom": 17, "magnetic_order": "none"}, "notes_on_the_results": {"notes": ["By Löwdin's projections, Sb's p orbital along the axis of Vzz holds 0.58 electrons, and the two across it 0.57 each on average. These counts move charge from anions to cations, so they compare only between sites with like neighbours, and to about 0.03 electron. In our tests an imbalance of under 0.2 electron followed the gradient poorly.", "Where the asymmetry is near 1, Vzz's sign and axis say little."]}, "run_times": {"this_property": ["r²SCAN single point with electric field gradients (17 atoms, 180 k-points): 13 s on 16 vCPUs (Intel Xeon).", "r²SCAN single point (17 atoms, 180 k-points): 23 s on 16 vCPUs (Intel Xeon).", "Together these used 9.6 vCPU-minutes."]}}